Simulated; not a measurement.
{"formula": "LiTaO3", "space_group": "R-3", "property": "elastic stiffness", "method": {"name": "r²SCAN, from the stresses under strains of about 1% with the atoms relaxed, at 0 K", "program": "dft", "known_error": "In our tests of r²SCAN on semiconductors and insulators without moments, the bulk modulus was typically 6% from the measured one (167 crystals), and the shear modulus 4%, mostly too high (57)."}, "notes": ["The constants are the independent ones, in Voigt's notation, with x along a and y in the plane of a and b.", "The first three moduli are a polycrystal's, as Hill's means of Reuss's and Voigt's bounds, and they give the sound speeds and the Debye temperature. The hydrostatic bulk modulus is a single crystal's, in the limit of zero pressure. The minimum conductivity is Cahill's estimate of what vibrations alone would carry in the same solid fully disordered, at high temperature, and isn't the crystal's.", "An elastically stable crystal can still have unstable vibrations.", "The values leave out spin–orbit coupling.", "The remaining notes are on the crystal's structure and ground state.", "In a wide-gap oxide of Ti, V, Nb, Ta, Mo or W, the gap in r²SCAN is typically 0 to 15% below the measured edge of absorption, by our tests."], "caution": "Some of these results are doubtful; see the notes after them.", "values": {"bulk_modulus_GPa": 93.4, "shear_modulus_GPa": 40.0, "young_modulus_GPa": 105, "poisson_ratio": 0.31, "elastically_stable": true, "elastic_constants_GPa": {"C11": 241, "C12": 116, "C13": 18.8, "C33": 130, "C44": 19.4, "C14": 11.1, "C15": -7.0}, "density_g_per_cm3": 7.01, "hydrostatic_bulk_modulus_GPa": 84.5, "bulk_modulus_bounds_GPa": [84.5, 102], "shear_modulus_bounds_GPa": [29.2, 50.7], "universal_anisotropy_index": 3.9, "bulk_over_shear_modulus": 2.34, "young_moduli_along_x_y_z_GPa": [164, 164, 128], "linear_compressibilities_along_x_y_z_per_TPa": [2.43, 2.43, 6.97], "longitudinal_sound_speed_km_per_s": 4.57, "transverse_sound_speed_km_per_s": 2.39, "mean_sound_speed_km_per_s": 2.67, "debye_temperature_K": 356, "minimum_lattice_thermal_conductivity_W_per_m_K": 1.0}, "measured": ["Measured on LiTaO3 (R3c): Debye temperature 452 K (diffraction, tantalum-rich crystal, X-ray Debye-Waller factor).", "Measured on LiTaO3 (trigonal, R3c): Debye temperature 527.6 K (298 K, from elastic constants, Hill average of measured adiabatic single-crystal elastic constants).", "Measured on LiTaO3 (R3c): Debye temperature 504 K (single crystal, from elastic constants, tantalum-rich crystal, from measured elastic constants).", "Measured on LiTaO3 (trigonal, R3c): Poisson's ratio 0.207 (298 K, Hill average of single-crystal elastic constants).", "Measured on LiTaO3 (trigonal, R3c): Poisson's ratio 0.207 (298 K, Hill average of measured adiabatic single-crystal elastic constants).", "Measured on LiTaO3 (R3c): Young's modulus 200 GPa (approximate value).", "Measured on LiTaO3 (R3c): bulk modulus 125.9 GPa (single crystal, 298 K, constant E, Reuss value from measured single-crystal elastic constants).", "Measured on LiTaO3 (R3c): bulk modulus 124.6 GPa (single crystal, 298 K, constant E, Reuss value from measured single-crystal elastic constants).", "Measured on LiTaO3 (trigonal, R3c): bulk modulus 126.36 GPa (298 K, adiabatic, Hill average of single-crystal elastic constants).", "Measured on LiTaO3 (R3c): density 7.454 g/cm³.", "Measured on LiTaO3 (3m, R3c): density 7.45 g/cm³ (single crystal).", "Measured on LiTaO3 (trigonal, R3c): density 7.454 g/cm³ (298 K, X-ray density).", "Measured on LiTaO3 (R3c): longitudinal speed of sound 6.16 km/s.", "Measured on LiTaO3 (R3c): longitudinal speed of sound 6.19 km/s (acoustic velocity for backward Brillouin scattering).", "Measured on LiTaO3 (R3c): longitudinal speed of sound 6.19 km/s.", "Measured on LiTaO3 (trigonal, R3c): shear modulus 92.02 GPa (298 K, Hill average of single-crystal elastic constants).", "Measured on LiTaO3 (trigonal, R3c): shear modulus 92.02 GPa (298 K, Hill average of measured adiabatic single-crystal elastic constants).", "Measured on LiTaO3 (trigonal, R3c): transverse speed of sound 3.514 km/s (298 K, Hill average of single-crystal elastic constants).", "Measured on LiTaO3 (R3c): transverse speed of sound 3.6 km/s."], "structure": {"cell": {"a": 5.213, "c": 14.243}, "sites": [["Li", "6c", 0, 0, 0.1414], ["Ta", "6c", 0, 0, 0.3522], ["O", "18f", 0.0162, 0.3794, 0.9226]], "relaxed_in": "r²SCAN", "starting_structure": "a calculated one from the Open Quantum Materials Database"}, "ground_state": {"method": "r²SCAN", "program": "dft", "energy_above_hull_meV_per_atom": 53, "magnetic_order": "none"}, "notes_on_the_results": {"notes": ["The crystal is so anisotropic that its polycrystal's shear modulus, and what follows from that, is only a rough guide.", "The remaining notes are on the crystal's structure and ground state.", "The crystal lies 53 meV per atom above another structure of this formula, a measured one (COD 2101846) in space group R3c."]}, "run_times": {"this_property": ["r²SCAN relaxation in a fixed cell for the elastic constants, 5 runs (10 atoms, 196 k-points): from 6 s (1 step) to 22 s (6 steps) on 16 vCPUs (Intel Xeon), summing to 71 s."]}}